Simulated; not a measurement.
{"material": "amorphous Ti₅₆Ca₃₂Fe₁₂", "nominal_atomic_percent": {"Ca": 32.0, "Fe": 12.0, "Ti": 56.0}, "how_its_cells_were_made": "The learned potential PET-OMat-S 1.0 cooled 6 melts of about 100 atoms (starting temperature 1600 to 1800 K) at 17 to 19 K/ps, with its pressure corrected to DFT's, to 45% of their starting temperature, and then to 300 K in a few ps. VASP, in r²SCAN at one k-point, with collinear spin from a ferromagnetic start, then relaxed each glass's atoms and volume at 0 K. So fast a quench leaves more disorder than a real glass has, and the composition may really crystallise or unmix.", "caution": "Some of these results are doubtful; see the notes after them.", "cell": "Number 3 of 4. One cell's values scatter about the glass's.", "atoms_in_the_cell": {"Ca": 32, "Fe": 12, "Ti": 56}, "structure": {"method": "A learned potential's quench, relaxed in r²SCAN by VASP.", "cubic_cell_side_angstrom": 13.446, "positions_angstrom": {"Ca": [[3.28, 2.7, 3.17], [6.98, 3.64, 3.32], [11.76, 8.75, 3.12], [8.78, 11.39, 2.88], [5.89, 10.35, 1.0], [2.38, 4.08, 11.27], [8.08, 6.21, 7.22], [12.8, 5.12, 1.23], [8.85, 4.38, 0.3], [4.78, 3.94, 6.35], [8.62, 6.51, 10.88], [7.2, 1.55, 7.37], [10.27, 5.6, 4.1], [5.61, 4.55, 9.82], [5.27, 6.96, 12.82], [5.59, 6.88, 4.01], [10.86, 3.31, 6.87], [9.17, 2.95, 10.22], [13.11, 2.32, 3.96], [11.42, 7.76, 12.68], [8.37, 10.05, 11.44], [10.92, 1.59, 0.75], [12.46, 12.27, 3.12], [12.26, 3.94, 11.52], [1.18, 1.14, 0.24], [2.83, 5.76, 1.84], [9.49, 1.22, 4.18], [5.79, 0.01, 4.1], [11.12, 11.43, 13.35], [5.18, 2.96, 13.26], [7.42, 0.54, 0.66], [8.39, 7.8, 1.59]], "Fe": [[7.4, 10.96, 5.38], [3.6, 11.16, 2.89], [1.7, 10.47, 6.89], [12.68, 10.85, 5.79], [1.66, 7.9, 3.69], [2.31, 2.53, 7.93], [10.51, 12.07, 10.43], [3.37, 11.82, 12.3], [6.21, 10.44, 9.11], [12.13, 1.92, 9.27], [12.48, 7.67, 8.32], [0.58, 5.92, 9.6]], "Ti": [[2.51, 13.1, 3.48], [1.71, 7.87, 7.96], [3.28, 8.83, 5.53], [0.85, 12.62, 5.84], [4.6, 12.22, 9.63], [2.44, 5.23, 8.17], [10.43, 0.37, 8.68], [0.25, 8.52, 5.61], [11.54, 12.98, 6.24], [6.29, 8.26, 9.25], [9.12, 13.43, 11.45], [8.8, 12.39, 6.48], [1.8, 11.36, 1.25], [13.24, 5.86, 6.74], [8.3, 9.75, 7.57], [1.84, 10.09, 10.02], [6.35, 0.99, 10.59], [0.04, 3.84, 8.65], [10.61, 11.19, 8.14], [13.06, 12.56, 8.67], [5.96, 11.73, 7.15], [1.09, 1.3, 9.89], [3.88, 9.75, 8.22], [5.94, 8.82, 6.57], [7.9, 12.28, 9.27], [12.35, 10.55, 10.52], [3.64, 0.57, 11.51], [10.36, 10.39, 5.51], [1.23, 12.37, 11.19], [4.15, 1.55, 8.91], [0.54, 9.92, 12.57], [10.51, 8.69, 9.27], [12.13, 0.29, 11.11], [11.44, 5.83, 9.0], [3.44, 11.6, 5.86], [8.22, 8.76, 4.88], [4.58, 9.78, 10.99], [4.37, 7.02, 7.75], [5.5, 10.3, 4.32], [1.52, 3.72, 6.06], [1.5, 10.43, 3.99], [3.09, 7.48, 10.2], [3.06, 9.51, 13.23], [2.29, 12.75, 8.3], [0.1, 7.96, 10.44], [4.08, 12.95, 0.88], [13.13, 9.88, 7.98], [0.23, 6.0, 4.04], [0.97, 8.48, 1.47], [3.43, 8.85, 2.5], [5.83, 12.21, 11.93], [2.49, 6.29, 5.47], [11.03, 7.99, 6.56], [1.68, 7.15, 12.52], [0.13, 1.37, 7.31], [3.08, 1.06, 6.22]]}}, "density": {"method": "The volume that VASP's r²SCAN gave after the learned potential's quench.", "known_error": "Against 31 measured amorphous metals it was 3% high on average, and its root-mean-square error in a change was 9%.", "g_per_cm3": 3.16}, "notes_on_the_results": {"caution": ["Some or all of this alloy's cells have partly unmixed, into domains about as wide as a cell. So the values can depend on the cell's size, and needn't be a uniform glass's."]}}